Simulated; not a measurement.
{"formula": "C14H18ClNO3", "space_group": "P-1", "property": "Bader charges", "method": {"name": "r²SCAN+rVV10, with Bader's analysis of the density", "program": "our DFT code", "known_error": "In our tests on over 100 crystals, our DFT code's and VASP's mean charges of an element differed by 0.01 e in the median, and by about 0.3 e at most, in perchlorates, where our DFT code's match a calculation with all the electrons."}, "notes": ["Sites are numbered by element in the order of the structure's list, and are given only where an element's atoms differ by 0.05 e or more.", "A Bader charge is not an oxidation state: in a salt it's usually smaller, and in an alloy it also counts how the atoms share the space.", "Our own script averages the atoms' charges, and gives any maximum of the density on a bond between two like atoms of a non-metal or metalloid to those atoms.", "The remaining notes are on the crystal's structure and ground state.", "In a crystal of molecules, the gap in r²SCAN+rVV10 was typically 35 to 45% narrower than by G₀W₀ in our tests."], "values": {"mean_charges_e": {"C": 0.27, "H": 0.07, "O": -1.2, "N": -1.27, "Cl": -0.28}, "charges_of_unlike_sites_e": {"C1": 0.0, "C2": -0.03, "C3": -0.07, "C4": 1.03, "C5": 0.03, "C6": 0.45, "C7": 0.0, "C8": -0.01, "C9": -0.04, "C10": 0.41, "C11": 1.66, "C12": -0.03, "C13": 0.42, "C14": 0.0, "H1": 0.06, "H2": 0.06, "H3": 0.06, "H4": 0.07, "H5": 0.46, "H6": 0.08, "H7": 0.06, "H8": 0.06, "H9": 0.06, "H10": 0.02, "H11": 0.08, "H12": 0.02, "H13": 0.03, "H14": 0.06, "H15": 0.03, "H16": 0.03, "H17": 0.03, "H18": 0.04, "O1": -1.21, "O2": -1.15, "O3": -1.24}, "mean_basin_volumes_Å3": {"C": 9.1, "H": 6.3, "O": 16.7, "N": 13.2, "Cl": 30.2}}, "structure": {"cell": {"a": 6.687, "b": 9.869, "c": 11.063, "alpha": 86.61, "beta": 78.77, "gamma": 73.64}, "sites": [["C", "2i", 0.0109, 0.3218, 0.0458], ["C", "2i", 0.0426, 0.3683, 0.1542], ["C", "2i", 0.0678, 0.1291, 0.5555], ["C", "2i", 0.0697, 0.2768, 0.5764], ["C", "2i", 0.1152, 0.1845, 0.0067], ["C", "2i", 0.1807, 0.2793, 0.2251], ["C", "2i", 0.2495, 0.0941, 0.0757], ["C", "2i", 0.2818, 0.3127, 0.5352], ["C", "2i", 0.2843, 0.1408, 0.1837], ["C", "2i", 0.3713, 0.2656, 0.4008], ["C", "2i", 0.4298, 0.2399, 0.6212], ["C", "2i", 0.4251, 0.6935, 0.6517], ["C", "2i", 0.4564, 0.7403, 0.1938], ["C", "2i", 0.4747, 0.628, 0.1032], ["H", "2i", 0.0417, 0.5252, 0.8137], ["H", "2i", 0.077, 0.8911, 0.3928], ["H", "2i", 0.0932, 0.608, 1.0088], ["H", "2i", 0.0716, 0.1173, 0.4573], ["H", "2i", 0.1449, 0.4365, 0.344], ["H", "2i", 0.2094, 0.0518, 0.5768], ["H", "2i", 0.2495, 0.4271, 0.543], ["H", "2i", 0.2932, 0.7851, 0.2394], ["H", "2i", 0.3269, -0.013, 0.0445], ["H", "2i", 0.3, 0.7428, 0.5996], ["H", "2i", 0.3898, 0.0679, 0.236], ["H", "2i", 0.3597, 0.4217, 0.9361], ["H", "2i", 0.3676, 0.7284, 0.7473], ["H", "2i", 0.4034, 0.1509, 0.399], ["H", "2i", 0.395, 0.6766, 0.0278], ["H", "2i", 0.4009, 0.5473, 0.1466], ["H", "2i", 0.4533, 0.579, 0.6501], ["H", "2i", 0.5215, 0.8249, 0.151], ["O", "2i", 0.089, 0.6338, 0.3773], ["O", "2i", 0.4197, 0.3245, 0.7129], ["O", "2i", 0.4613, 0.8815, 0.39], ["N", "2i", 0.2, 0.3298, 0.3342], ["Cl", "2i", 0.0813, 0.1247, 0.8688]], "relaxed_in": "r²SCAN+rVV10", "starting_structure": "a measured one from the Crystallography Open Database"}, "ground_state": {"method": "r²SCAN+rVV10", "program": "our DFT code", "energy_above_hull_meV_per_atom": 195, "magnetic_order": "none"}, "notes_on_the_results": {"notes": ["The basins leave out 2% of the cell, where the density is under 0.001 electrons per bohr³.", "The remaining notes are on the crystal's structure and ground state.", "Its volume ends 9% smaller than in the measured structure from which it began. The calculation leaves out thermal and zero-point expansion."]}, "run_times": {"this_property": ["Our DFT code, r²SCAN+rVV10 single point with Bader charges (74 atoms, 72 k-points): 76 s on 16 vCPUs (Intel Xeon)."]}}